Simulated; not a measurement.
{"formula": "CaMg2Au2In2", "space_group": "R-3m", "property": "Bader charges", "method": {"name": "r²SCAN, with Bader's analysis of the density", "program": "our DFT code", "known_error": "In our tests on over 100 crystals, our DFT code's and VASP's mean charges of an element differed by 0.01 e in the median, and by about 0.3 e at most, in perchlorates, where our DFT code's match a calculation with all the electrons."}, "notes": ["A Bader charge is not an oxidation state: in a salt it's usually smaller, and in an alloy it also counts how the atoms share the space.", "Our own script averages the atoms' charges, and gives any maximum of the density on a bond between two like atoms of a non-metal or metalloid to those atoms.", "Electrons between the atoms, as in an electride, count as an atom's unless the density has a maximum there.", "The values leave out spin–orbit coupling."], "structure": {"cell": {"a": 4.713, "c": 24.775}, "sites": [["Ca", "3a", 0, 0, 0], ["Mg", "6c", 0, 0, 0.1345], ["Au", "6c", 0, 0, 0.2449], ["In", "6c", 0, 0, 0.4086]], "relaxed_in": "r²SCAN", "starting_structure": "a calculated one from the Alexandria database"}, "values": {"mean_charges_e": {"Ca": 1.4, "Mg": 1.53, "Au": -2.09, "In": -0.14}, "mean_basin_volumes_Å3": {"Ca": 14.9, "Mg": 7.2, "Au": 37.1, "In": 27.6}}, "ground_state": {"method": "r²SCAN", "program": "our DFT code", "energy_above_hull_meV_per_atom": 73, "magnetic_order": "none"}, "run_times": {"this_property": ["Our DFT code, r²SCAN single point with Bader charges (7 atoms, 578 k-points): 11 s on 4 vCPUs (AMD EPYC)."]}}